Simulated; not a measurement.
{"formula": "Si", "space_group": "Fd-3m", "property": "point defect", "of": {"defect": "interstitial Ar"}, "method": {"name": "r²SCAN supercell at one k-point, searched from several starting structures in PBEsol, corrected for its size, and set against HSE06's band edges, with the energies of the states that are stable or nearly so from a larger supercell of 128 atoms", "program": "VASP 6.6.1, with our DFT code for the band edges and the permittivity, and pydefect 0.10.1 for the correction", "known_error": "This sort of defect wasn't checked systematically, but donors' levels deeper than 0.1 eV were 0.4 eV from measured ones on average, and anion vacancies' 0.6 eV; formation energies were 0.5 eV off for Schottky and Frenkel pairs, nearly all in halides, and a like calculation of neutral oxygen vacancies was 0.8 eV off; those tests had no larger supercell."}, "notes": ["Charges from +2 to −2 were calculated, in a supercell of 54 atoms whose images lie 11.5 Å apart. There, at one mean-value k-point, away from Γ, VASP relaxed nine defect structures with PBEsol, and then, with r²SCAN, the best at each charge that the defect held. A relaxation stops, often at its first step in the second functional, once it is predicted to gain under 4 meV more in the first or 8 meV in the second, and that gain is counted. One that runs out of steps may have up to 50 meV left. The size correction (after Kumagai and Oba) uses a static permittivity of 11.7.", "Only its likeliest places were calculated, so a lower one may have been missed. Only the nearest neighbours are listed, so longer bonds may be left out."], "caution": "Some of these results are doubtful; see the notes after them.", "structure": {"origin_choice": 2, "cell": {"a": 5.444}, "sites": [["Si", "8a", 0.125, 0.125, 0.125]], "relaxed_in": "r²SCAN", "starting_structure": "a measured one from the Crystallography Open Database"}, "values": {"host_band_gap_eV": 1.15, "stable_charges": [0], "transition_levels": [], "formation_energy_with_fermi_level_at_valence_band_top_eV": {"0": 6.64}, "formation_energy_with_fermi_level_in_mid_gap_eV": 6.64, "growth_for_these_energies": {"favours_the_defect": "most", "chemical_potentials_from_elements_at_0_K_eV": {"Ar": 0.0}, "in_equilibrium_with": ["elemental Ar"]}}, "ground_state": {"method": "r²SCAN", "program": "our DFT code", "energy_above_hull_meV_per_atom": 0, "magnetic_order": "none"}, "notes_on_the_results": {"notes": ["Aligned by the mean electrostatic potential, HSE06's valence-band top lies 0.27 eV below r²SCAN's, and its conduction-band bottom 0.09 eV above r²SCAN's, whose gap is 0.79 eV with the supercell's settings. Unless it is said below, a deep level stays put while those edges move, so its depth changes by that edge's shift.", "With r²SCAN, VASP also relaxed the states that are stable or nearly so in a larger supercell, of 128 atoms whose images lie 15.4 Å apart, and corrected them likewise. That changed their energies by −0.12 eV at 0. The results include those changes, while the structures and any other state's energy are the first cell's. Counting from the valence-band top, the first cell alone gave no level in the gap. A still larger cell might move the formation energy by up to as much again, either way.", "The defect is neutral at every Fermi level, with no level in the gap.", "At a charge of 0, it has 10 Si at 2.52 to 2.81 Å.", "With the Fermi level at the valence-band top, the formation energy is 11.37 eV at a charge of −2. By these runs that charge is never stable, and in a larger cell the defect may not keep it.", "The functionals r²SCAN, HSE06 and DD-RSH-CAM agree that this defect stays neutral, with no donor or acceptor level. These results aren't independent: each hybrid starts from r²SCAN's structures and spins and tries no other charge, and r²SCAN takes HSE06's band edges.", "Across a series of dopants between the atoms in this crystal, r²SCAN, HSE06 and DD-RSH-CAM mostly agree on the trend of the levels that all three give as values. Among 7 dopants, 17 pairs of those levels have the same charges and lie at least 5% of the gap apart in some functional, and all three put 15 of these pairs in the same order. That leaves out any level that one of them doesn't settle, on which they may agree less. On whether a dopant can turn positive, negative, both or neither anywhere in the gap, they agree for 14 of the 14 whose stable charges all three give.", "The remaining notes are on the crystal's structure and ground state.", "At its size, the gap in r²SCAN is typically 20 to 40% too narrow, by our tests, and can be under half the real one."]}, "run_times": {"this_property": ["Our DFT code, r²SCAN single point (2 atoms, 6×6×6 k-mesh): 5 s on 4 vCPUs (Intel Xeon).", "Our DFT code, HSE06 single point with band energies (2 atoms, 7×7×7 k-mesh, bands at 3 k-points): 4 s on 16 vCPUs (Intel Xeon).", "Our DFT code, r²SCAN single point with band energies (2 atoms, 432 k-points, bands at 4 k-points): 5 s on 4 vCPUs (Intel Xeon).", "Our DFT code, r²SCAN DFPT Γ-point phonons, permittivity and Born charges with their ground state (2 atoms, 7×7×7 k-mesh, 12×12×12 k-mesh for the density and further k-points of its own for the field's response): 14 s on 4 vCPUs (Intel Xeon).", "pydefect, finite-size charge corrections, 8 runs: 2 to 3 s each on 4 vCPUs (AMD EPYC), summing to 17 s.", "Its runs, timed or not, include those on the perfect crystal, and any on an element, but not those behind its hull of competing phases."]}}